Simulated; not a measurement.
{"formula": "Y2PdSn3", "space_group": "Cm", "property": "relaxed structure and formation energy", "method": {"name": "r²SCAN", "program": "dft", "known_error": "On alloys and other crystals with few anions or none in our tests, it missed measured formation enthalpies by 0.05 eV per atom and volumes by 1.5% on average. Its competing phases and elements may have used any of our builds. Put on one zero, their energies agreed within 0.13 meV per atom in nine of ten, but about one magnetic run in fifty ended in another state."}, "notes": ["A learned potential took the relaxation's first steps, and DFT finished it. No distortion of lower symmetry was looked for, except any that an order of spins or orbitals brings, so the crystal may be unstable against one.", "The values with spin–orbit coupling rest on a further run, with no atom moved. All the others leave it out.", "The hull is built from a list of measured and predicted phases of these elements, in the same method. Most of those were relaxed by a learned potential and then loosely by DFT, which in a few left the potential's cell as it was.", "In our tests the cohesive energies of 22 transition metals missed by 0.4 eV per atom on average, and a compound carries its elements' errors in proportion.", "The states at the Fermi level are averaged over about 0.1 eV.", "A label such as Y1 counts that element's sites, in the structure's order.", "The formation energy is relative to hcp Y (ferromagnetic in r²SCAN, unlike the real metal; the moments lower that metal by about 40 meV per Y atom), fcc Pd (ferromagnetic in r²SCAN, unlike the real metal; the moments lower that metal by about 10 meV per Pd atom) and grey Sn.", "r²SCAN puts grey tin, the reference for Sn, about 0.1 eV per atom too far below white tin, the metal (against the real difference in Mehl et al., arXiv:2010.07168). So a metal's formation energy can be about 0.1 eV too high for each Sn atom, as our fit to measured intermetallics also finds, with a wide scatter. That changes its energy above the hull only where elemental Sn is a competing phase."], "structure": {"cell": {"a": 11.289, "b": 4.576, "c": 7.243, "beta": 129.08}, "sites": [["Y", "2a", 0, 0, 0], ["Y", "2a", 0.1252, 0, 0.6137], ["Pd", "2a", 0.3903, 0, 0.5681], ["Sn", "2a", 0.4075, 0, 0.2077], ["Sn", "2a", 0.6807, 0, 0.951], ["Sn", "2a", 0.7427, 0, 0.4311]], "relaxed_in": "r²SCAN", "before_relaxation": {"source": "a calculated one from the Alexandria database", "space_group": "Cm", "cell": {"a": 11.28, "b": 4.63, "c": 7.241, "beta": 129}, "sites": [["Y", "2a", 0, 0, 0], ["Y", "2a", 0.1207, 0, 0.6096], ["Pd", "2a", 0.3857, 0, 0.5661], ["Sn", "2a", 0.4038, 0, 0.2038], ["Sn", "2a", 0.6794, 0, 0.9475], ["Sn", "2a", 0.7397, 0, 0.4298]]}}, "values": {"formation_energy_eV_per_atom": -0.728, "energy_above_hull_meV_per_atom": 85, "cohesive_energy_eV_per_atom": 4.42, "band_gap_eV": 0.0, "states_at_fermi_level_per_eV_per_atom": 0.59, "unenhanced_sommerfeld_coefficient_mJ_per_K2_per_mol_of_atoms": 1.38, "density_g_per_cm3": 7.32, "volume_Å3_per_atom": 24.2, "magnetic_order": "none", "formation_energy_with_spin_orbit_eV_per_atom": -0.728, "band_gap_with_spin_orbit_eV": 0.0, "states_at_fermi_level_with_spin_orbit_per_eV_per_atom": 0.59, "dimensions_of_bonding": 3, "is_polar": true, "nearest_neighbours_Å": {"Pd–Sn": 2.63, "Y–Sn": 3.11}, "neighbours": {"Y1": "8 Sn at 3.21 to 3.42 Å, 3 Pd (2 at 3.42 and 1 at 3.67 Å) and 1 Y at 3.72 Å [1 more Sn at 3.83 Å]", "Y2": "8 Sn at 3.11 to 3.63 Å, 3 Pd (1 at 3.21 and 2 at 3.36 Å) and 1 Y at 3.72 Å [1 more Sn at 4.23 Å]", "Pd": "4 Sn (2 at 2.63, 1 at 2.64 and 1 at 2.74 Å) and 6 Y at 3.21 to 3.67 Å", "Sn1": "1 Pd at 2.74 Å, 3 Sn at 3.04 Å and 5 Y (2 at 3.25, 2 at 3.29 and 1 at 3.37 Å) [1 more Y at 3.83 Å]", "Sn2": "1 Pd at 2.64 Å, 3 Sn (2 at 3.04 and 1 at 3.08 Å) and 5 Y (2 at 3.11, 2 at 3.23 and 1 at 3.39 Å)", "Sn3": "2 Pd at 2.63 Å (121° apart), 2 Sn at 3.04 and 3.08 Å and 6 Y at 3.21 to 3.63 Å"}, "lowest_mixture_of_other_formulas": [{"formula": "YSn2", "space_group": "Cmcm", "share_of_atoms": 0.5, "formation_energy_eV_per_atom": -0.639, "structure_is_from": "the Materials Project"}, {"formula": "YPdSn", "space_group": "Pnma", "share_of_atoms": 0.5, "formation_energy_eV_per_atom": -0.989, "structure_is_from": "the Materials Project"}], "energy_above_that_mixture_meV_per_atom": 85}, "notes_on_the_results": {"notes": ["Another structure of this formula, one built by analogy with a form of Y₂PdSi₃, in space group P6/mmm, lies 69 meV per atom above the crystal.", "No lower state came from starting with parallel or opposed spins."]}, "run_times": {"relaxation_and_ground_state": ["The learned potential PET-MAD, first guess at the structure, which DFT may not use (6 atoms): 19 s on 4 vCPUs (AMD EPYC).", "r²SCAN single point, 8 runs (6 atoms): from 15 s (240 k-points, light settings) to 44 s (648 k-points) on 4 vCPUs, summing to 3.5 min.", "r²SCAN single point, 4 runs (12 atoms, 120 k-points, spin-polarised, light settings): 15 to 20 s each on 16 vCPUs (AMD EPYC), summing to 71 s.", "r²SCAN relaxation (6 atoms, 288 k-points, 7 steps): 22 s on 16 vCPUs (AMD EPYC).", "r²SCAN single point with band energies (6 atoms, 288 k-points, bands at 418 k-points): 16 s on 16 vCPUs (AMD EPYC).", "r²SCAN single point with density of states (6 atoms, 144 k-points, 1,152-point k-mesh for the density of states): 12 s on 16 vCPUs (AMD EPYC).", "r²SCAN+SOC single point with density of states (6 atoms, 144 k-points, 1,152-point k-mesh for the density of states): 29 s on 16 vCPUs (AMD EPYC).", "Together these used 55 vCPU-minutes."]}}